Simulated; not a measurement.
{"series": "Ions by the loss of X from SiCl3X, in the gas", "what_changes": "the ligand X", "about": "These values are gathered from the members' own records, and the series may have further members that aren't given here. A pair of members is compared in the methods that have both. The methods disagree on it if two put it in opposite orders, each by more than any stated margin, and it's otherwise too close to tell if one is within that margin. Signs are counted likewise. A percentage is null where the mean size is within the margin. Agreement between methods doesn't show that they're right.", "quantities": [{"quantity": "the threshold at 0 K of dissociative attachment, with the electron on what is lost, in eV", "methods_and_checks": ["A threshold is the least energy that an electron has to bring for the parts at rest, with no barrier or resonance calculated, and a negative one means that the step gives out energy. Single points in PySCF, in a triple-zeta basis with diffuse functions (quadruple zeta for CCSD(T)), on ωB97X-D3(BJ) structures, with a shared spin–orbit shift and, unless the value is vertical, zero-point energy. A member may never have been made. Each ion has the lowest form that any start reached. Other isomers weren't searched for, and may lie lower. Thresholds of attachment aren't checked against measurements."], "members": [{"member": "e⁻ + SiCpCl3 → SiCl3 + Cp⁻ (X = Cp)", "ωB97M-V": 1.46, "PBE0-D3(BJ)": 1.33, "r²SCAN-D4": 1.2, "B2GP-PLYP-D3(BJ)": 1.4, "CCSD(T)": 1.48}, {"member": "e⁻ + Si(allyl)Cl3 → SiCl3 + allyl⁻ (X = allyl, allyl)", "ωB97M-V": 2.88, "PBE0-D3(BJ)": 2.71, "r²SCAN-D4": 2.55, "B2GP-PLYP-D3(BJ)": 2.82, "CCSD(T)": 2.89}, {"member": "e⁻ + SiHCl3 → SiCl3 + H⁻ (X = H)", "ωB97M-V": 3.16, "PBE0-D3(BJ)": 3.1, "r²SCAN-D4": 3.0, "B2GP-PLYP-D3(BJ)": 3.3, "CCSD(T)": 3.22}, {"member": "e⁻ + SiMeCl3 → SiCl3 + CH3⁻ (X = Me)", "ωB97M-V": 4.03, "PBE0-D3(BJ)": 3.94, "r²SCAN-D4": 3.8, "B2GP-PLYP-D3(BJ)": 3.97, "CCSD(T)": 3.97}, {"member": "e⁻ + SiEtCl3 → SiCl3 + C2H5⁻ (X = Et)", "ωB97M-V": 4.17, "PBE0-D3(BJ)": 4.08, "r²SCAN-D4": 3.94, "B2GP-PLYP-D3(BJ)": 4.14, "CCSD(T)": 4.13}, {"member": "e⁻ + Si(nPr)Cl3 → SiCl3 + nPr⁻ (X = nPr, propyl)", "ωB97M-V": 4.03, "PBE0-D3(BJ)": 3.91, "r²SCAN-D4": 3.74, "B2GP-PLYP-D3(BJ)": 3.97, "CCSD(T)": 3.96}, {"member": "e⁻ + Si(iPr)Cl3 → SiCl3 + iPr⁻ (X = iPr, isopropyl)", "ωB97M-V": 4.08, "PBE0-D3(BJ)": 3.94, "r²SCAN-D4": 3.76, "B2GP-PLYP-D3(BJ)": 4.03, "CCSD(T)": 4.03}, {"member": "e⁻ + Si(nBu)Cl3 → SiCl3 + nBu⁻ (X = nBu, butyl)", "ωB97M-V": 4.01, "PBE0-D3(BJ)": 3.91, "r²SCAN-D4": 3.73, "B2GP-PLYP-D3(BJ)": 3.97, "CCSD(T)": 3.95}, {"member": "e⁻ + Si(iBu)Cl3 → SiCl3 + iBu⁻ (X = iBu, isobutyl)", "ωB97M-V": 3.9, "PBE0-D3(BJ)": 3.8, "r²SCAN-D4": 3.61, "B2GP-PLYP-D3(BJ)": 3.85, "CCSD(T)": 3.84}, {"member": "e⁻ + Si(tBu)Cl3 → SiCl3 + tBu⁻ (X = tBu, tert-butyl)", "ωB97M-V": 3.87, "PBE0-D3(BJ)": 3.68, "r²SCAN-D4": 3.46, "B2GP-PLYP-D3(BJ)": 3.78, "CCSD(T)": 3.77}, {"member": "e⁻ + Si(CH2tBu)Cl3 → SiCl3 + CH2tBu⁻ (X = CH2tBu, neopentyl)", "ωB97M-V": 3.82, "PBE0-D3(BJ)": 3.73, "r²SCAN-D4": 3.53, "B2GP-PLYP-D3(BJ)": 3.78, "CCSD(T)": 3.75}, {"member": "e⁻ + Si(CH2SiMe3)Cl3 → SiCl3 + CH2SiMe3⁻ (X = CH2SiMe3, trimethylsilylmethyl)", "ωB97M-V": 3.28, "PBE0-D3(BJ)": 3.21, "r²SCAN-D4": 3.03, "B2GP-PLYP-D3(BJ)": 3.25, "CCSD(T)": 3.19}, {"member": "e⁻ + Si(CH2Ph)Cl3 → SiCl3 + CH2Ph⁻ (X = CH2Ph, benzyl)", "ωB97M-V": 2.68, "PBE0-D3(BJ)": 2.49, "r²SCAN-D4": 2.3, "B2GP-PLYP-D3(BJ)": 2.62}, {"member": "e⁻ + Si(CF3)Cl3 → SiCl3 + CF3⁻ (X = CF3, trifluoromethyl)", "ωB97M-V": 1.88, "PBE0-D3(BJ)": 1.87, "r²SCAN-D4": 1.78, "B2GP-PLYP-D3(BJ)": 1.87, "CCSD(T)": 1.91}, {"member": "e⁻ + Si(vinyl)Cl3 → SiCl3 + C2H3⁻ (X = vinyl, vinyl)", "ωB97M-V": 3.65, "PBE0-D3(BJ)": 3.61, "r²SCAN-D4": 3.48, "B2GP-PLYP-D3(BJ)": 3.68, "CCSD(T)": 3.66}, {"member": "e⁻ + SiPhCl3 → SiCl3 + Ph⁻ (X = Ph)", "ωB97M-V": 3.33, "PBE0-D3(BJ)": 3.3, "r²SCAN-D4": 3.15, "B2GP-PLYP-D3(BJ)": 3.37, "CCSD(T)": 3.33}, {"member": "e⁻ + Si(SiH3)Cl3 → SiCl3 + SiH3⁻ (X = SiH3, silyl)", "ωB97M-V": 1.91, "PBE0-D3(BJ)": 1.88, "r²SCAN-D4": 1.76, "B2GP-PLYP-D3(BJ)": 2.04, "CCSD(T)": 1.95}, {"member": "e⁻ + Si(SiMe3)Cl3 → SiCl3 + SiMe3⁻ (X = SiMe3, trimethylsilyl)", "ωB97M-V": 2.74, "PBE0-D3(BJ)": 2.76, "r²SCAN-D4": 2.61, "B2GP-PLYP-D3(BJ)": 2.8, "CCSD(T)": 2.7}, {"member": "e⁻ + Si(GeH3)Cl3 → SiCl3 + GeH3⁻ (X = GeH3, germyl)", "ωB97M-V": 1.54, "PBE0-D3(BJ)": 1.51, "r²SCAN-D4": 1.37, "B2GP-PLYP-D3(BJ)": 1.67, "CCSD(T)": 1.59}, {"member": "e⁻ + SiFCl3 → SiCl3 + F⁻ (X = F)", "ωB97M-V": 3.3, "PBE0-D3(BJ)": 3.11, "r²SCAN-D4": 3.14, "B2GP-PLYP-D3(BJ)": 3.18, "CCSD(T)": 3.33}, {"member": "e⁻ + SiCl4 → SiCl3 + Cl⁻ (X = Cl)", "ωB97M-V": 1.15, "PBE0-D3(BJ)": 1.03, "r²SCAN-D4": 0.96, "B2GP-PLYP-D3(BJ)": 1.08, "CCSD(T)": 1.16}, {"member": "e⁻ + SiCl3Br → SiCl3 + Br⁻ (X = Br)", "ωB97M-V": 0.68, "PBE0-D3(BJ)": 0.57, "r²SCAN-D4": 0.48, "B2GP-PLYP-D3(BJ)": 0.63, "CCSD(T)": 0.65}, {"member": "e⁻ + SiCl3I → SiCl3 + I⁻ (X = I)", "ωB97M-V": 0.15, "PBE0-D3(BJ)": 0.08, "r²SCAN-D4": -0.04, "B2GP-PLYP-D3(BJ)": 0.16, "CCSD(T)": 0.12}, {"member": "e⁻ + SiCl3(NCO) → SiCl3 + NCO⁻ (X = NCO, isocyanato)", "ωB97M-V": 1.63, "PBE0-D3(BJ)": 1.53, "r²SCAN-D4": 1.48, "B2GP-PLYP-D3(BJ)": 1.56, "CCSD(T)": 1.55}, {"member": "e⁻ + SiCl3(NH2) → SiCl3 + NH2⁻ (X = NH2, amido)", "ωB97M-V": 4.07, "PBE0-D3(BJ)": 3.94, "r²SCAN-D4": 3.83, "B2GP-PLYP-D3(BJ)": 3.97, "CCSD(T)": 3.99}, {"member": "e⁻ + SiCl3(NHMe) → SiCl3 + NHMe⁻ (X = NHMe, methylamido)", "ωB97M-V": 4.11, "PBE0-D3(BJ)": 3.95, "r²SCAN-D4": 3.83, "B2GP-PLYP-D3(BJ)": 4.05, "CCSD(T)": 4.07}, {"member": "e⁻ + SiCl3(NHtBu) → SiCl3 + NHtBu⁻ (X = NHtBu, tert-butylamido)", "ωB97M-V": 3.82, "PBE0-D3(BJ)": 3.67, "r²SCAN-D4": 3.49, "B2GP-PLYP-D3(BJ)": 3.75, "CCSD(T)": 3.74}, {"member": "e⁻ + SiCl3(NMe2) → SiCl3 + NMe2⁻ (X = NMe2, dimethylamido)", "ωB97M-V": 3.75, "PBE0-D3(BJ)": 3.54, "r²SCAN-D4": 3.37, "B2GP-PLYP-D3(BJ)": 3.7, "CCSD(T)": 3.74}, {"member": "e⁻ + SiCl3(NEtMe) → SiCl3 + NEtMe⁻ (X = NEtMe, ethylmethylamido)", "ωB97M-V": 3.63, "PBE0-D3(BJ)": 3.43, "r²SCAN-D4": 3.25, "B2GP-PLYP-D3(BJ)": 3.58, "CCSD(T)": 3.62}, {"member": "e⁻ + SiCl3(NEt2) → SiCl3 + NEt2⁻ (X = NEt2, diethylamido)", "ωB97M-V": 3.56, "PBE0-D3(BJ)": 3.36, "r²SCAN-D4": 3.16, "B2GP-PLYP-D3(BJ)": 3.51, "CCSD(T)": 3.53}, {"member": "e⁻ + SiCl3(NiPr2) → SiCl3 + NiPr2⁻ (X = NiPr2, diisopropylamido)", "ωB97M-V": 3.45, "PBE0-D3(BJ)": 3.27, "r²SCAN-D4": 3.04, "B2GP-PLYP-D3(BJ)": 3.39}, {"member": "e⁻ + SiCl3(NSi2H6) → SiCl3 + NSi2H6⁻ (X = NSi2H6, disilylamido)", "ωB97M-V": 2.04, "PBE0-D3(BJ)": 1.89, "r²SCAN-D4": 1.7, "B2GP-PLYP-D3(BJ)": 2.08, "CCSD(T)": 2.03}, {"member": "e⁻ + SiCl3(hmds) → SiCl3 + hmds⁻ (X = hmds, bis(trimethylsilyl)amido)", "ωB97M-V": 2.31, "PBE0-D3(BJ)": 2.2, "r²SCAN-D4": 1.97, "B2GP-PLYP-D3(BJ)": 2.29}, {"member": "e⁻ + SiCl3(OH) → SiCl3 + OH⁻ (X = OH, hydroxo)", "ωB97M-V": 3.85, "PBE0-D3(BJ)": 3.7, "r²SCAN-D4": 3.66, "B2GP-PLYP-D3(BJ)": 3.73, "CCSD(T)": 3.8}, {"member": "e⁻ + SiCl3(OMe) → SiCl3 + OCH3⁻ (X = OMe, methoxo)", "ωB97M-V": 3.57, "PBE0-D3(BJ)": 3.33, "r²SCAN-D4": 3.27, "B2GP-PLYP-D3(BJ)": 3.51, "CCSD(T)": 3.59}, {"member": "e⁻ + SiCl3(OiPr) → SiCl3 + OiPr⁻ (X = OiPr, isopropoxo)", "ωB97M-V": 3.42, "PBE0-D3(BJ)": 3.19, "r²SCAN-D4": 3.1, "B2GP-PLYP-D3(BJ)": 3.36, "CCSD(T)": 3.41}, {"member": "e⁻ + SiCl3(OtBu) → SiCl3 + OtBu⁻ (X = OtBu, tert-butoxo)", "ωB97M-V": 3.36, "PBE0-D3(BJ)": 3.15, "r²SCAN-D4": 3.04, "B2GP-PLYP-D3(BJ)": 3.3, "CCSD(T)": 3.33}, {"member": "e⁻ + SiCl3(OCH2CF3) → SiCl3 + OCH2CF3⁻ (X = OCH2CF3, 2,2,2-trifluoroethoxo)", "ωB97M-V": 2.58, "PBE0-D3(BJ)": 2.38, "r²SCAN-D4": 2.3, "B2GP-PLYP-D3(BJ)": 2.53}, {"member": "e⁻ + SiCl3(OPh) → SiCl3 + OPh⁻ (X = OPh, phenoxo)", "ωB97M-V": 2.04, "PBE0-D3(BJ)": 1.79, "r²SCAN-D4": 1.71, "B2GP-PLYP-D3(BJ)": 1.98}, {"member": "e⁻ + SiCl3(OSiH3) → SiCl3 + SiH3O⁻ (X = OSiH3, siloxo)", "ωB97M-V": 2.63, "PBE0-D3(BJ)": 2.44, "r²SCAN-D4": 2.35, "B2GP-PLYP-D3(BJ)": 2.61, "CCSD(T)": 2.64}, {"member": "e⁻ + SiCl3(OSiMe3) → SiCl3 + OSiMe3⁻ (X = OSiMe3, trimethylsiloxo)", "ωB97M-V": 3.03, "PBE0-D3(BJ)": 2.88, "r²SCAN-D4": 2.77, "B2GP-PLYP-D3(BJ)": 2.98, "CCSD(T)": 2.96}, {"member": "e⁻ + SiCl3(SH) → SiCl3 + SH⁻ (X = SH, sulfanyl)", "ωB97M-V": 1.6, "PBE0-D3(BJ)": 1.52, "r²SCAN-D4": 1.41, "B2GP-PLYP-D3(BJ)": 1.57, "CCSD(T)": 1.57}, {"member": "e⁻ + SiCl3(StBu) → SiCl3 + StBu⁻ (X = StBu, tert-butanethiolato)", "ωB97M-V": 1.75, "PBE0-D3(BJ)": 1.71, "r²SCAN-D4": 1.57, "B2GP-PLYP-D3(BJ)": 1.74, "CCSD(T)": 1.71}, {"member": "e⁻ + SiCl3(O2CH) → SiCl3 + O2CH⁻ (X = O2CH, formato)", "ωB97M-V": 1.62, "PBE0-D3(BJ)": 1.38, "r²SCAN-D4": 1.35, "B2GP-PLYP-D3(BJ)": 1.54, "CCSD(T)": 1.63}, {"member": "e⁻ + SiCl3(OAc) → SiCl3 + OAc⁻ (X = OAc, acetato)", "ωB97M-V": 1.86, "PBE0-D3(BJ)": 1.63, "r²SCAN-D4": 1.6, "B2GP-PLYP-D3(BJ)": 1.78, "CCSD(T)": 1.85}, {"member": "e⁻ + SiCl3(acac) → SiCl3 + acac⁻ (X = acac, acetylacetonato)", "ωB97M-V": 1.51, "PBE0-D3(BJ)": 1.29, "r²SCAN-D4": 1.22, "B2GP-PLYP-D3(BJ)": 1.41}, {"member": "e⁻ + SiCl3(hfac) → SiCl3 + hfac⁻ (X = hfac, hexafluoroacetylacetonato)", "ωB97M-V": 0.29, "PBE0-D3(BJ)": 0.0, "r²SCAN-D4": -0.1, "B2GP-PLYP-D3(BJ)": 0.19}, {"member": "e⁻ + SiCl3(Me-amd) → SiCl3 + Me-amd⁻ (X = Me-amd, N,N'-dimethylacetamidinato)", "ωB97M-V": 2.73, "PBE0-D3(BJ)": 2.62, "r²SCAN-D4": 2.41, "B2GP-PLYP-D3(BJ)": 2.68}, {"member": "e⁻ + SiCl3(iPr-amd) → SiCl3 + iPr-amd⁻ (X = iPr-amd, N,N'-diisopropylacetamidinato)", "ωB97M-V": 2.47, "PBE0-D3(BJ)": 2.35, "r²SCAN-D4": 2.1, "B2GP-PLYP-D3(BJ)": 2.4}, {"member": "e⁻ + SiCl3(dmae) → SiCl3 + dmae⁻ (X = dmae, 2-dimethylaminoethoxo)", "ωB97M-V": 3.39, "PBE0-D3(BJ)": 3.13, "r²SCAN-D4": 3.01, "B2GP-PLYP-D3(BJ)": 3.33}, {"member": "e⁻ + SiCl3(dmp) → SiCl3 + dmp⁻ (X = dmp, 3-dimethylaminopropyl)", "ωB97M-V": 4.0, "PBE0-D3(BJ)": 3.89, "r²SCAN-D4": 3.7, "B2GP-PLYP-D3(BJ)": 3.97}], "agreement": {"margin": 0.05, "all methods": {"on_each_member's_sign": {"agree": 49, "disagree": 1, "too_close_to_tell": 1}, "on_each_pair's_order": {"agree": 1179, "disagree": 25, "too_close_to_tell": 71}}, "PBE0-D3(BJ) against ωB97M-V": {"on_each_member's_sign": {"agree": 50, "disagree": 0, "too_close_to_tell": 1}, "on_each_pair's_order": {"agree": 1199, "disagree": 10, "too_close_to_tell": 66}, "mean_difference": -0.138, "mean_absolute_difference_as_percent_of_the_mean_size": 4.9, "mean_absolute_difference_in_changes_between_members_as_percent_of_their_mean_size": 6.8}, "r²SCAN-D4 against ωB97M-V": {"on_each_member's_sign": {"agree": 49, "disagree": 1, "too_close_to_tell": 1}, "on_each_pair's_order": {"agree": 1196, "disagree": 11, "too_close_to_tell": 68}, "mean_difference": -0.271, "mean_absolute_difference_as_percent_of_the_mean_size": 9.6, "mean_absolute_difference_in_changes_between_members_as_percent_of_their_mean_size": 7.7}, "B2GP-PLYP-D3(BJ) against ωB97M-V": {"on_each_member's_sign": {"agree": 51, "disagree": 0}, "on_each_pair's_order": {"agree": 1210, "disagree": 5, "too_close_to_tell": 60}, "mean_difference": -0.0376, "mean_absolute_difference_as_percent_of_the_mean_size": 2.1, "mean_absolute_difference_in_changes_between_members_as_percent_of_their_mean_size": 4.6}, "CCSD(T) against ωB97M-V": {"on_each_member's_sign": {"agree": 40, "disagree": 0}, "on_each_pair's_order": {"agree": 740, "disagree": 0, "too_close_to_tell": 40}, "mean_difference": -0.0245, "mean_absolute_difference_as_percent_of_the_mean_size": 1.4, "mean_absolute_difference_in_changes_between_members_as_percent_of_their_mean_size": 3.9}}}, {"quantity": "the threshold at 0 K of dissociative ionisation, in eV", "methods_and_checks": ["A threshold is the least energy that an electron has to bring for the parts at rest, with no barrier or resonance calculated, and a negative one means that the step gives out energy. Single points in PySCF, in a triple-zeta basis with diffuse functions (quadruple zeta for CCSD(T)), on ωB97X-D3(BJ) structures, with a shared spin–orbit shift and, unless the value is vertical, zero-point energy. A member may never have been made. Each ion has the lowest form that any start reached. Other isomers weren't searched for, and may lie lower. The check that follows covers only the members that are marked as within it. On 16 measured thresholds of dissociative ionisation (of halomethanes, three hydrides and three carbonyls), ωB97M-V is off by a mean of 0.25 eV (2.1%), which passes the limit of 3% that was set beforehand, as do its trends."], "members": [{"member": "e⁻ + SiCpCl3 → SiCl3⁺ + Cp + 2 e⁻ (X = Cp)", "ωB97M-V": 11.0, "PBE0-D3(BJ)": 11.01, "r²SCAN-D4": 10.87, "B2GP-PLYP-D3(BJ)": 11.07, "CCSD(T)": 11.13}, {"member": "e⁻ + Si(allyl)Cl3 → SiCl3⁺ + allyl + 2 e⁻ (X = allyl, allyl)", "ωB97M-V": 11.12, "PBE0-D3(BJ)": 11.07, "r²SCAN-D4": 10.87, "B2GP-PLYP-D3(BJ)": 11.12, "CCSD(T)": 11.19}, {"member": "e⁻ + SiHCl3 → SiCl3⁺ + H + 2 e⁻ (X = H)", "ωB97M-V": 11.68, "PBE0-D3(BJ)": 11.64, "r²SCAN-D4": 11.65, "B2GP-PLYP-D3(BJ)": 11.64, "CCSD(T)": 11.77}, {"member": "e⁻ + SiMeCl3 → SiCl3⁺ + CH3 + 2 e⁻ (X = Me)", "ωB97M-V": 11.83, "PBE0-D3(BJ)": 11.81, "r²SCAN-D4": 11.65, "B2GP-PLYP-D3(BJ)": 11.76, "CCSD(T)": 11.85}, {"member": "e⁻ + SiEtCl3 → SiCl3⁺ + C2H5 + 2 e⁻ (X = Et)", "ωB97M-V": 11.68, "PBE0-D3(BJ)": 11.65, "r²SCAN-D4": 11.47, "B2GP-PLYP-D3(BJ)": 11.64, "CCSD(T)": 11.73}, {"member": "e⁻ + Si(nPr)Cl3 → SiCl3⁺ + nPr + 2 e⁻ (X = nPr, propyl)", "ωB97M-V": 11.71, "PBE0-D3(BJ)": 11.68, "r²SCAN-D4": 11.5, "B2GP-PLYP-D3(BJ)": 11.67, "CCSD(T)": 11.77}, {"member": "e⁻ + Si(iPr)Cl3 → SiCl3⁺ + iPr + 2 e⁻ (X = iPr, isopropyl)", "ωB97M-V": 11.55, "PBE0-D3(BJ)": 11.49, "r²SCAN-D4": 11.31, "B2GP-PLYP-D3(BJ)": 11.52, "CCSD(T)": 11.63}, {"member": "e⁻ + Si(nBu)Cl3 → SiCl3⁺ + nBu + 2 e⁻ (X = nBu, butyl)", "ωB97M-V": 11.73, "PBE0-D3(BJ)": 11.7, "r²SCAN-D4": 11.52, "B2GP-PLYP-D3(BJ)": 11.7, "CCSD(T)": 11.79}, {"member": "e⁻ + Si(iBu)Cl3 → SiCl3⁺ + iBu + 2 e⁻ (X = iBu, isobutyl)", "ωB97M-V": 11.72, "PBE0-D3(BJ)": 11.68, "r²SCAN-D4": 11.5, "B2GP-PLYP-D3(BJ)": 11.68, "CCSD(T)": 11.77}, {"member": "e⁻ + Si(tBu)Cl3 → SiCl3⁺ + tBu + 2 e⁻ (X = tBu, tert-butyl)", "ωB97M-V": 11.48, "PBE0-D3(BJ)": 11.39, "r²SCAN-D4": 11.21, "B2GP-PLYP-D3(BJ)": 11.47, "CCSD(T)": 11.59}, {"member": "e⁻ + Si(CH2tBu)Cl3 → SiCl3⁺ + CH2tBu + 2 e⁻ (X = CH2tBu, neopentyl)", "ωB97M-V": 11.7, "PBE0-D3(BJ)": 11.65, "r²SCAN-D4": 11.46, "B2GP-PLYP-D3(BJ)": 11.64, "CCSD(T)": 11.73}, {"member": "e⁻ + Si(CH2SiMe3)Cl3 → SiCl3⁺ + CH2SiMe3 + 2 e⁻ (X = CH2SiMe3, trimethylsilylmethyl)", "ωB97M-V": 11.9, "PBE0-D3(BJ)": 11.88, "r²SCAN-D4": 11.69, "B2GP-PLYP-D3(BJ)": 11.87, "CCSD(T)": 11.93}, {"member": "e⁻ + Si(CH2Ph)Cl3 → SiCl3⁺ + CH2Ph + 2 e⁻ (X = CH2Ph, benzyl)", "note": "In the reference determinant of B2GP-PLYP-D3(BJ), CH2Ph is a mixture of spins (⟨S²⟩ is 0.95, against 0.75 for a pure doublet), which makes B2GP-PLYP-D3(BJ) less sure.", "ωB97M-V": 11.3, "PBE0-D3(BJ)": 11.26, "r²SCAN-D4": 11.06, "B2GP-PLYP-D3(BJ)": 11.42}, {"member": "e⁻ + Si(CF3)Cl3 → SiCl3⁺ + CF3 + 2 e⁻ (X = CF3, trifluoromethyl)", "ωB97M-V": 11.47, "PBE0-D3(BJ)": 11.32, "r²SCAN-D4": 11.26, "B2GP-PLYP-D3(BJ)": 11.35, "CCSD(T)": 11.5}, {"member": "e⁻ + Si(vinyl)Cl3 → SiCl3⁺ + C2H3 + 2 e⁻ (X = vinyl, vinyl)", "ωB97M-V": 12.11, "PBE0-D3(BJ)": 12.08, "r²SCAN-D4": 11.92, "B2GP-PLYP-D3(BJ)": 12.11, "CCSD(T)": 12.16}, {"member": "e⁻ + SiPhCl3 → SiCl3⁺ + Ph + 2 e⁻ (X = Ph)", "ωB97M-V": 12.2, "PBE0-D3(BJ)": 12.17, "r²SCAN-D4": 11.99, "B2GP-PLYP-D3(BJ)": 12.26, "CCSD(T)": 12.28}, {"member": "e⁻ + Si(SiH3)Cl3 → SiCl3⁺ + SiH3 + 2 e⁻ (X = SiH3, silyl)", "ωB97M-V": 11.11, "PBE0-D3(BJ)": 11.15, "r²SCAN-D4": 11.01, "B2GP-PLYP-D3(BJ)": 11.12, "CCSD(T)": 11.16}, {"member": "e⁻ + Si(SiMe3)Cl3 → SiCl3⁺ + SiMe3 + 2 e⁻ (X = SiMe3, trimethylsilyl)", "ωB97M-V": 11.42, "PBE0-D3(BJ)": 11.42, "r²SCAN-D4": 11.27, "B2GP-PLYP-D3(BJ)": 11.41, "CCSD(T)": 11.45}, {"member": "e⁻ + Si2Cl6 → SiCl3⁺ + SiCl3 + 2 e⁻ (X = SiCl3, trichlorosilyl)", "ωB97M-V": 11.11, "PBE0-D3(BJ)": 11.13, "r²SCAN-D4": 10.98, "B2GP-PLYP-D3(BJ)": 11.14, "CCSD(T)": 11.19}, {"member": "e⁻ + Si(GeH3)Cl3 → SiCl3⁺ + GeH3 + 2 e⁻ (X = GeH3, germyl)", "ωB97M-V": 10.92, "PBE0-D3(BJ)": 11.04, "r²SCAN-D4": 10.92, "B2GP-PLYP-D3(BJ)": 11.02, "CCSD(T)": 11.03}, {"member": "e⁻ + SiFCl3 → SiCl3⁺ + F + 2 e⁻ (X = F)", "ωB97M-V": 14.39, "PBE0-D3(BJ)": 14.28, "r²SCAN-D4": 14.41, "B2GP-PLYP-D3(BJ)": 14.37, "CCSD(T)": 14.5}, {"member": "e⁻ + SiCl4 → SiCl3⁺ + Cl + 2 e⁻ (X = Cl)", "ωB97M-V": 12.49, "PBE0-D3(BJ)": 12.5, "r²SCAN-D4": 12.51, "B2GP-PLYP-D3(BJ)": 12.43, "CCSD(T)": 12.52}, {"member": "e⁻ + SiCl3Br → SiCl3⁺ + Br + 2 e⁻ (X = Br)", "ωB97M-V": 11.66, "PBE0-D3(BJ)": 11.79, "r²SCAN-D4": 11.79, "B2GP-PLYP-D3(BJ)": 11.7, "CCSD(T)": 11.74}, {"member": "e⁻ + SiCl3I → SiCl3⁺ + I + 2 e⁻ (X = I)", "ωB97M-V": 10.83, "PBE0-D3(BJ)": 11.0, "r²SCAN-D4": 10.94, "B2GP-PLYP-D3(BJ)": 10.91, "CCSD(T)": 10.89}, {"member": "e⁻ + SiCl3(NCO) → SiCl3⁺ + NCO + 2 e⁻ (X = NCO, isocyanato)", "ωB97M-V": 12.86, "PBE0-D3(BJ)": 12.89, "r²SCAN-D4": 12.81, "B2GP-PLYP-D3(BJ)": 12.99, "CCSD(T)": 12.96}, {"member": "e⁻ + SiCl3(NH2) → SiCl3⁺ + NH2 + 2 e⁻ (X = NH2, amido)", "ωB97M-V": 12.49, "PBE0-D3(BJ)": 12.43, "r²SCAN-D4": 12.34, "B2GP-PLYP-D3(BJ)": 12.45, "CCSD(T)": 12.54}, {"member": "e⁻ + SiCl3(NHMe) → SiCl3⁺ + NHMe + 2 e⁻ (X = NHMe, methylamido)", "ωB97M-V": 12.25, "PBE0-D3(BJ)": 12.18, "r²SCAN-D4": 12.06, "B2GP-PLYP-D3(BJ)": 12.25, "CCSD(T)": 12.33}, {"member": "e⁻ + SiCl3(NHtBu) → SiCl3⁺ + NHtBu + 2 e⁻ (X = NHtBu, tert-butylamido)", "ωB97M-V": 12.31, "PBE0-D3(BJ)": 12.23, "r²SCAN-D4": 12.1, "B2GP-PLYP-D3(BJ)": 12.31, "CCSD(T)": 12.38}, {"member": "e⁻ + SiCl3(NMe2) → SiCl3⁺ + NMe2 + 2 e⁻ (X = NMe2, dimethylamido)", "ωB97M-V": 11.97, "PBE0-D3(BJ)": 11.89, "r²SCAN-D4": 11.75, "B2GP-PLYP-D3(BJ)": 11.99, "CCSD(T)": 12.08}, {"member": "e⁻ + SiCl3(NEtMe) → SiCl3⁺ + NEtMe + 2 e⁻ (X = NEtMe, ethylmethylamido)", "ωB97M-V": 11.95, "PBE0-D3(BJ)": 11.88, "r²SCAN-D4": 11.73, "B2GP-PLYP-D3(BJ)": 11.98, "CCSD(T)": 12.08}, {"member": "e⁻ + SiCl3(NEt2) → SiCl3⁺ + NEt2 + 2 e⁻ (X = NEt2, diethylamido)", "ωB97M-V": 11.97, "PBE0-D3(BJ)": 11.89, "r²SCAN-D4": 11.74, "B2GP-PLYP-D3(BJ)": 12.01, "CCSD(T)": 12.09}, {"member": "e⁻ + SiCl3(NiPr2) → SiCl3⁺ + NiPr2 + 2 e⁻ (X = NiPr2, diisopropylamido)", "ωB97M-V": 11.94, "PBE0-D3(BJ)": 11.85, "r²SCAN-D4": 11.68, "B2GP-PLYP-D3(BJ)": 11.96}, {"member": "e⁻ + SiCl3(NSi2H6) → SiCl3⁺ + NSi2H6 + 2 e⁻ (X = NSi2H6, disilylamido)", "ωB97M-V": 12.76, "PBE0-D3(BJ)": 12.7, "r²SCAN-D4": 12.53, "B2GP-PLYP-D3(BJ)": 12.86, "CCSD(T)": 12.89}, {"member": "e⁻ + SiCl3(hmds) → SiCl3⁺ + hmds + 2 e⁻ (X = hmds, bis(trimethylsilyl)amido)", "ωB97M-V": 12.67, "PBE0-D3(BJ)": 12.59, "r²SCAN-D4": 12.39, "B2GP-PLYP-D3(BJ)": 12.75}, {"member": "e⁻ + SiCl3(OH) → SiCl3⁺ + OH + 2 e⁻ (X = OH, hydroxo)", "ωB97M-V": 13.31, "PBE0-D3(BJ)": 13.23, "r²SCAN-D4": 13.25, "B2GP-PLYP-D3(BJ)": 13.3, "CCSD(T)": 13.41}, {"member": "e⁻ + SiCl3(OMe) → SiCl3⁺ + OCH3 + 2 e⁻ (X = OMe, methoxo)", "ωB97M-V": 12.78, "PBE0-D3(BJ)": 12.66, "r²SCAN-D4": 12.64, "B2GP-PLYP-D3(BJ)": 12.85, "CCSD(T)": 12.96}, {"member": "e⁻ + SiCl3(OiPr) → SiCl3⁺ + OiPr + 2 e⁻ (X = OiPr, isopropoxo)", "ωB97M-V": 12.9, "PBE0-D3(BJ)": 12.78, "r²SCAN-D4": 12.75, "B2GP-PLYP-D3(BJ)": 12.97, "CCSD(T)": 13.07}, {"member": "e⁻ + SiCl3(OtBu) → SiCl3⁺ + OtBu + 2 e⁻ (X = OtBu, tert-butoxo)", "ωB97M-V": 12.89, "PBE0-D3(BJ)": 12.77, "r²SCAN-D4": 12.72, "B2GP-PLYP-D3(BJ)": 12.96, "CCSD(T)": 13.04}, {"member": "e⁻ + SiCl3(OCH2CF3) → SiCl3⁺ + OCH2CF3 + 2 e⁻ (X = OCH2CF3, 2,2,2-trifluoroethoxo)", "ωB97M-V": 12.79, "PBE0-D3(BJ)": 12.66, "r²SCAN-D4": 12.64, "B2GP-PLYP-D3(BJ)": 12.85}, {"member": "e⁻ + SiCl3(OPh) → SiCl3⁺ + OPh + 2 e⁻ (X = OPh, phenoxo)", "note": "In the reference determinant of B2GP-PLYP-D3(BJ), OPh is a mixture of spins (⟨S²⟩ is 0.97, against 0.75 for a pure doublet), which makes B2GP-PLYP-D3(BJ) less sure.", "ωB97M-V": 11.99, "PBE0-D3(BJ)": 11.9, "r²SCAN-D4": 11.84, "B2GP-PLYP-D3(BJ)": 12.21}, {"member": "e⁻ + SiCl3(OSiH3) → SiCl3⁺ + SiH3O + 2 e⁻ (X = OSiH3, siloxo)", "ωB97M-V": 13.55, "PBE0-D3(BJ)": 13.45, "r²SCAN-D4": 13.41, "B2GP-PLYP-D3(BJ)": 13.65, "CCSD(T)": 13.73}, {"member": "e⁻ + SiCl3(OSiMe3) → SiCl3⁺ + OSiMe3 + 2 e⁻ (X = OSiMe3, trimethylsiloxo)", "ωB97M-V": 13.67, "PBE0-D3(BJ)": 13.57, "r²SCAN-D4": 13.52, "B2GP-PLYP-D3(BJ)": 13.77, "CCSD(T)": 13.84}, {"member": "e⁻ + SiCl3(SH) → SiCl3⁺ + SH + 2 e⁻ (X = SH, sulfanyl)", "ωB97M-V": 11.61, "PBE0-D3(BJ)": 11.66, "r²SCAN-D4": 11.59, "B2GP-PLYP-D3(BJ)": 11.58, "CCSD(T)": 11.65}, {"member": "e⁻ + SiCl3(StBu) → SiCl3⁺ + StBu + 2 e⁻ (X = StBu, tert-butanethiolato)", "ωB97M-V": 11.55, "PBE0-D3(BJ)": 11.58, "r²SCAN-D4": 11.5, "B2GP-PLYP-D3(BJ)": 11.55, "CCSD(T)": 11.61}, {"member": "e⁻ + SiCl3(O2CH) → SiCl3⁺ + O2CH + 2 e⁻ (X = O2CH, formato)", "ωB97M-V": 12.87, "PBE0-D3(BJ)": 12.67, "r²SCAN-D4": 12.53, "B2GP-PLYP-D3(BJ)": 12.98, "CCSD(T)": 13.04}, {"member": "e⁻ + SiCl3(OAc) → SiCl3⁺ + OAc + 2 e⁻ (X = OAc, acetato)", "ωB97M-V": 12.84, "PBE0-D3(BJ)": 12.6, "r²SCAN-D4": 12.45, "B2GP-PLYP-D3(BJ)": 12.77, "CCSD(T)": 12.93}, {"member": "e⁻ + SiCl3(acac) → SiCl3⁺ + acac + 2 e⁻ (X = acac, acetylacetonato)", "ωB97M-V": 11.97, "PBE0-D3(BJ)": 11.93, "r²SCAN-D4": 11.91, "B2GP-PLYP-D3(BJ)": 12.05}, {"member": "e⁻ + SiCl3(hfac) → SiCl3⁺ + hfac + 2 e⁻ (X = hfac, hexafluoroacetylacetonato)", "ωB97M-V": 12.05, "PBE0-D3(BJ)": 11.94, "r²SCAN-D4": 11.89, "B2GP-PLYP-D3(BJ)": 12.2}, {"member": "e⁻ + SiCl3(Me-amd) → SiCl3⁺ + Me-amd + 2 e⁻ (X = Me-amd, N,N'-dimethylacetamidinato)", "ωB97M-V": 12.16, "PBE0-D3(BJ)": 12.15, "r²SCAN-D4": 11.96, "B2GP-PLYP-D3(BJ)": 12.28}, {"member": "e⁻ + SiCl3(iPr-amd) → SiCl3⁺ + iPr-amd + 2 e⁻ (X = iPr-amd, N,N'-diisopropylacetamidinato)", "ωB97M-V": 12.12, "PBE0-D3(BJ)": 12.09, "r²SCAN-D4": 11.87, "B2GP-PLYP-D3(BJ)": 12.23}, {"member": "e⁻ + SiCl3(dmae) → SiCl3⁺ + dmae + 2 e⁻ (X = dmae, 2-dimethylaminoethoxo)", "ωB97M-V": 12.88, "PBE0-D3(BJ)": 12.65, "r²SCAN-D4": 12.49, "B2GP-PLYP-D3(BJ)": 12.98}, {"member": "e⁻ + SiCl3(dmp) → SiCl3⁺ + dmp + 2 e⁻ (X = dmp, 3-dimethylaminopropyl)", "ωB97M-V": 11.79, "PBE0-D3(BJ)": 11.73, "r²SCAN-D4": 11.54, "B2GP-PLYP-D3(BJ)": 11.74}], "agreement": {"margin": 0.05, "all methods": {"on_each_member's_sign": {"agree": 52, "disagree": 0}, "on_each_pair's_order": {"agree": 1167, "disagree": 32, "too_close_to_tell": 127}}, "PBE0-D3(BJ) against ωB97M-V": {"on_each_member's_sign": {"agree": 52, "disagree": 0}, "on_each_pair's_order": {"agree": 1220, "disagree": 5, "too_close_to_tell": 101}, "mean_difference": -0.0512, "mean_absolute_difference_as_percent_of_the_mean_size": 0.6, "mean_absolute_difference_in_changes_between_members_as_percent_of_their_mean_size": 10.1}, "r²SCAN-D4 against ωB97M-V": {"on_each_member's_sign": {"agree": 52, "disagree": 0}, "on_each_pair's_order": {"agree": 1192, "disagree": 24, "too_close_to_tell": 110}, "mean_difference": -0.166, "mean_absolute_difference_as_percent_of_the_mean_size": 1.5, "mean_absolute_difference_in_changes_between_members_as_percent_of_their_mean_size": 14.2}, "B2GP-PLYP-D3(BJ) against ωB97M-V": {"on_each_member's_sign": {"agree": 52, "disagree": 0}, "on_each_pair's_order": {"agree": 1230, "disagree": 5, "too_close_to_tell": 91}, "mean_difference": 0.0287, "mean_absolute_difference_as_percent_of_the_mean_size": 0.5, "mean_absolute_difference_in_changes_between_members_as_percent_of_their_mean_size": 9.5}, "CCSD(T) against ωB97M-V": {"on_each_member's_sign": {"agree": 41, "disagree": 0}, "on_each_pair's_order": {"agree": 767, "disagree": 0, "too_close_to_tell": 53}, "mean_difference": 0.0876, "mean_absolute_difference_as_percent_of_the_mean_size": 0.7, "mean_absolute_difference_in_changes_between_members_as_percent_of_their_mean_size": 5.8}}}, {"quantity": "the threshold at 0 K of dissociative attachment, with the electron on what remains, in eV", "methods_and_checks": ["A threshold is the least energy that an electron has to bring for the parts at rest, with no barrier or resonance calculated, and a negative one means that the step gives out energy. Single points in PySCF, in a triple-zeta basis with diffuse functions (quadruple zeta for CCSD(T)), on ωB97X-D3(BJ) structures, with a shared spin–orbit shift and, unless the value is vertical, zero-point energy. A member may never have been made. Each ion has the lowest form that any start reached. Other isomers weren't searched for, and may lie lower. Thresholds of attachment aren't checked against measurements."], "members": [{"member": "e⁻ + SiCpCl3 → SiCl3⁻ + Cp (X = Cp)", "ωB97M-V": 0.22, "PBE0-D3(BJ)": 0.27, "r²SCAN-D4": 0.2, "B2GP-PLYP-D3(BJ)": 0.39, "CCSD(T)": 0.38}, {"member": "e⁻ + Si(allyl)Cl3 → SiCl3⁻ + allyl (X = allyl, allyl)", "ωB97M-V": 0.34, "PBE0-D3(BJ)": 0.32, "r²SCAN-D4": 0.2, "B2GP-PLYP-D3(BJ)": 0.44, "CCSD(T)": 0.45}, {"member": "e⁻ + SiHCl3 → SiCl3⁻ + H (X = H)", "ωB97M-V": 0.9, "PBE0-D3(BJ)": 0.89, "r²SCAN-D4": 0.99, "B2GP-PLYP-D3(BJ)": 0.96, "CCSD(T)": 1.02}, {"member": "e⁻ + SiMeCl3 → SiCl3⁻ + CH3 (X = Me)", "ωB97M-V": 1.05, "PBE0-D3(BJ)": 1.07, "r²SCAN-D4": 0.98, "B2GP-PLYP-D3(BJ)": 1.08, "CCSD(T)": 1.11}, {"member": "e⁻ + SiEtCl3 → SiCl3⁻ + C2H5 (X = Et)", "ωB97M-V": 0.9, "PBE0-D3(BJ)": 0.9, "r²SCAN-D4": 0.81, "B2GP-PLYP-D3(BJ)": 0.96, "CCSD(T)": 0.99}, {"member": "e⁻ + Si(nPr)Cl3 → SiCl3⁻ + nPr (X = nPr, propyl)", "ωB97M-V": 0.93, "PBE0-D3(BJ)": 0.93, "r²SCAN-D4": 0.84, "B2GP-PLYP-D3(BJ)": 0.99, "CCSD(T)": 1.02}, {"member": "e⁻ + Si(iPr)Cl3 → SiCl3⁻ + iPr (X = iPr, isopropyl)", "ωB97M-V": 0.77, "PBE0-D3(BJ)": 0.74, "r²SCAN-D4": 0.64, "B2GP-PLYP-D3(BJ)": 0.84, "CCSD(T)": 0.89}, {"member": "e⁻ + Si(nBu)Cl3 → SiCl3⁻ + nBu (X = nBu, butyl)", "ωB97M-V": 0.95, "PBE0-D3(BJ)": 0.95, "r²SCAN-D4": 0.85, "B2GP-PLYP-D3(BJ)": 1.02, "CCSD(T)": 1.04}, {"member": "e⁻ + Si(iBu)Cl3 → SiCl3⁻ + iBu (X = iBu, isobutyl)", "ωB97M-V": 0.94, "PBE0-D3(BJ)": 0.93, "r²SCAN-D4": 0.84, "B2GP-PLYP-D3(BJ)": 1.0, "CCSD(T)": 1.02}, {"member": "e⁻ + Si(tBu)Cl3 → SiCl3⁻ + tBu (X = tBu, tert-butyl)", "ωB97M-V": 0.7, "PBE0-D3(BJ)": 0.64, "r²SCAN-D4": 0.54, "B2GP-PLYP-D3(BJ)": 0.79, "CCSD(T)": 0.84}, {"member": "e⁻ + Si(CH2tBu)Cl3 → SiCl3⁻ + CH2tBu (X = CH2tBu, neopentyl)", "ωB97M-V": 0.92, "PBE0-D3(BJ)": 0.9, "r²SCAN-D4": 0.8, "B2GP-PLYP-D3(BJ)": 0.96, "CCSD(T)": 0.99}, {"member": "e⁻ + Si(CH2SiMe3)Cl3 → SiCl3⁻ + CH2SiMe3 (X = CH2SiMe3, trimethylsilylmethyl)", "ωB97M-V": 1.12, "PBE0-D3(BJ)": 1.14, "r²SCAN-D4": 1.02, "B2GP-PLYP-D3(BJ)": 1.19, "CCSD(T)": 1.18}, {"member": "e⁻ + Si(CH2Ph)Cl3 → SiCl3⁻ + CH2Ph (X = CH2Ph, benzyl)", "note": "In the reference determinant of B2GP-PLYP-D3(BJ), CH2Ph is a mixture of spins (⟨S²⟩ is 0.95, against 0.75 for a pure doublet), which makes B2GP-PLYP-D3(BJ) less sure.", "ωB97M-V": 0.52, "PBE0-D3(BJ)": 0.51, "r²SCAN-D4": 0.4, "B2GP-PLYP-D3(BJ)": 0.74}, {"member": "e⁻ + Si(CF3)Cl3 → SiCl3⁻ + CF3 (X = CF3, trifluoromethyl)", "ωB97M-V": 0.69, "PBE0-D3(BJ)": 0.58, "r²SCAN-D4": 0.6, "B2GP-PLYP-D3(BJ)": 0.67, "CCSD(T)": 0.76}, {"member": "e⁻ + Si(vinyl)Cl3 → SiCl3⁻ + C2H3 (X = vinyl, vinyl)", "ωB97M-V": 1.33, "PBE0-D3(BJ)": 1.34, "r²SCAN-D4": 1.25, "B2GP-PLYP-D3(BJ)": 1.43, "CCSD(T)": 1.41}, {"member": "e⁻ + SiPhCl3 → SiCl3⁻ + Ph (X = Ph)", "ωB97M-V": 1.42, "PBE0-D3(BJ)": 1.42, "r²SCAN-D4": 1.32, "B2GP-PLYP-D3(BJ)": 1.58, "CCSD(T)": 1.54}, {"member": "e⁻ + Si(SiH3)Cl3 → SiCl3⁻ + SiH3 (X = SiH3, silyl)", "ωB97M-V": 0.33, "PBE0-D3(BJ)": 0.41, "r²SCAN-D4": 0.34, "B2GP-PLYP-D3(BJ)": 0.44, "CCSD(T)": 0.41}, {"member": "e⁻ + Si(SiMe3)Cl3 → SiCl3⁻ + SiMe3 (X = SiMe3, trimethylsilyl)", "ωB97M-V": 0.64, "PBE0-D3(BJ)": 0.68, "r²SCAN-D4": 0.61, "B2GP-PLYP-D3(BJ)": 0.73, "CCSD(T)": 0.7}, {"member": "e⁻ + Si2Cl6 → SiCl3⁻ + SiCl3 (X = SiCl3, trichlorosilyl)", "ωB97M-V": 0.33, "PBE0-D3(BJ)": 0.39, "r²SCAN-D4": 0.31, "B2GP-PLYP-D3(BJ)": 0.46, "CCSD(T)": 0.45}, {"member": "e⁻ + Si(GeH3)Cl3 → SiCl3⁻ + GeH3 (X = GeH3, germyl)", "ωB97M-V": 0.14, "PBE0-D3(BJ)": 0.29, "r²SCAN-D4": 0.26, "B2GP-PLYP-D3(BJ)": 0.34, "CCSD(T)": 0.28}, {"member": "e⁻ + SiFCl3 → SiCl3⁻ + F (X = F)", "ωB97M-V": 3.61, "PBE0-D3(BJ)": 3.53, "r²SCAN-D4": 3.74, "B2GP-PLYP-D3(BJ)": 3.69, "CCSD(T)": 3.76}, {"member": "e⁻ + SiCl4 → SiCl3⁻ + Cl (X = Cl)", "ωB97M-V": 1.71, "PBE0-D3(BJ)": 1.76, "r²SCAN-D4": 1.84, "B2GP-PLYP-D3(BJ)": 1.75, "CCSD(T)": 1.77}, {"member": "e⁻ + SiCl3Br → SiCl3⁻ + Br (X = Br)", "ωB97M-V": 0.88, "PBE0-D3(BJ)": 1.04, "r²SCAN-D4": 1.12, "B2GP-PLYP-D3(BJ)": 1.02, "CCSD(T)": 1.0}, {"member": "e⁻ + SiCl3I → SiCl3⁻ + I (X = I)", "ωB97M-V": 0.05, "PBE0-D3(BJ)": 0.26, "r²SCAN-D4": 0.27, "B2GP-PLYP-D3(BJ)": 0.23, "CCSD(T)": 0.15}, {"member": "e⁻ + SiCl3(NCO) → SiCl3⁻ + NCO (X = NCO, isocyanato)", "ωB97M-V": 2.08, "PBE0-D3(BJ)": 2.15, "r²SCAN-D4": 2.14, "B2GP-PLYP-D3(BJ)": 2.31, "CCSD(T)": 2.22}, {"member": "e⁻ + SiCl3(NH2) → SiCl3⁻ + NH2 (X = NH2, amido)", "ωB97M-V": 1.71, "PBE0-D3(BJ)": 1.69, "r²SCAN-D4": 1.67, "B2GP-PLYP-D3(BJ)": 1.77, "CCSD(T)": 1.8}, {"member": "e⁻ + SiCl3(NHMe) → SiCl3⁻ + NHMe (X = NHMe, methylamido)", "ωB97M-V": 1.47, "PBE0-D3(BJ)": 1.43, "r²SCAN-D4": 1.39, "B2GP-PLYP-D3(BJ)": 1.57, "CCSD(T)": 1.59}, {"member": "e⁻ + SiCl3(NHtBu) → SiCl3⁻ + NHtBu (X = NHtBu, tert-butylamido)", "ωB97M-V": 1.53, "PBE0-D3(BJ)": 1.48, "r²SCAN-D4": 1.43, "B2GP-PLYP-D3(BJ)": 1.63, "CCSD(T)": 1.63}, {"member": "e⁻ + SiCl3(NMe2) → SiCl3⁻ + NMe2 (X = NMe2, dimethylamido)", "ωB97M-V": 1.19, "PBE0-D3(BJ)": 1.15, "r²SCAN-D4": 1.08, "B2GP-PLYP-D3(BJ)": 1.31, "CCSD(T)": 1.34}, {"member": "e⁻ + SiCl3(NEtMe) → SiCl3⁻ + NEtMe (X = NEtMe, ethylmethylamido)", "ωB97M-V": 1.17, "PBE0-D3(BJ)": 1.13, "r²SCAN-D4": 1.07, "B2GP-PLYP-D3(BJ)": 1.3, "CCSD(T)": 1.33}, {"member": "e⁻ + SiCl3(NEt2) → SiCl3⁻ + NEt2 (X = NEt2, diethylamido)", "ωB97M-V": 1.19, "PBE0-D3(BJ)": 1.14, "r²SCAN-D4": 1.07, "B2GP-PLYP-D3(BJ)": 1.33, "CCSD(T)": 1.35}, {"member": "e⁻ + SiCl3(NiPr2) → SiCl3⁻ + NiPr2 (X = NiPr2, diisopropylamido)", "ωB97M-V": 1.16, "PBE0-D3(BJ)": 1.11, "r²SCAN-D4": 1.01, "B2GP-PLYP-D3(BJ)": 1.28}, {"member": "e⁻ + SiCl3(NSi2H6) → SiCl3⁻ + NSi2H6 (X = NSi2H6, disilylamido)", "ωB97M-V": 1.98, "PBE0-D3(BJ)": 1.95, "r²SCAN-D4": 1.87, "B2GP-PLYP-D3(BJ)": 2.18, "CCSD(T)": 2.15}, {"member": "e⁻ + SiCl3(hmds) → SiCl3⁻ + hmds (X = hmds, bis(trimethylsilyl)amido)", "ωB97M-V": 1.89, "PBE0-D3(BJ)": 1.85, "r²SCAN-D4": 1.72, "B2GP-PLYP-D3(BJ)": 2.07}, {"member": "e⁻ + SiCl3(OH) → SiCl3⁻ + OH (X = OH, hydroxo)", "ωB97M-V": 2.53, "PBE0-D3(BJ)": 2.48, "r²SCAN-D4": 2.58, "B2GP-PLYP-D3(BJ)": 2.62, "CCSD(T)": 2.67}, {"member": "e⁻ + SiCl3(OMe) → SiCl3⁻ + OCH3 (X = OMe, methoxo)", "ωB97M-V": 2.0, "PBE0-D3(BJ)": 1.91, "r²SCAN-D4": 1.97, "B2GP-PLYP-D3(BJ)": 2.17, "CCSD(T)": 2.21}, {"member": "e⁻ + SiCl3(OiPr) → SiCl3⁻ + OiPr (X = OiPr, isopropoxo)", "ωB97M-V": 2.12, "PBE0-D3(BJ)": 2.03, "r²SCAN-D4": 2.08, "B2GP-PLYP-D3(BJ)": 2.29, "CCSD(T)": 2.32}, {"member": "e⁻ + SiCl3(OtBu) → SiCl3⁻ + OtBu (X = OtBu, tert-butoxo)", "ωB97M-V": 2.11, "PBE0-D3(BJ)": 2.02, "r²SCAN-D4": 2.06, "B2GP-PLYP-D3(BJ)": 2.28, "CCSD(T)": 2.3}, {"member": "e⁻ + SiCl3(OCH2CF3) → SiCl3⁻ + OCH2CF3 (X = OCH2CF3, 2,2,2-trifluoroethoxo)", "ωB97M-V": 2.01, "PBE0-D3(BJ)": 1.92, "r²SCAN-D4": 1.97, "B2GP-PLYP-D3(BJ)": 2.18}, {"member": "e⁻ + SiCl3(OPh) → SiCl3⁻ + OPh (X = OPh, phenoxo)", "note": "In the reference determinant of B2GP-PLYP-D3(BJ), OPh is a mixture of spins (⟨S²⟩ is 0.97, against 0.75 for a pure doublet), which makes B2GP-PLYP-D3(BJ) less sure.", "ωB97M-V": 1.22, "PBE0-D3(BJ)": 1.15, "r²SCAN-D4": 1.17, "B2GP-PLYP-D3(BJ)": 1.53}, {"member": "e⁻ + SiCl3(OSiH3) → SiCl3⁻ + SiH3O (X = OSiH3, siloxo)", "ωB97M-V": 2.77, "PBE0-D3(BJ)": 2.7, "r²SCAN-D4": 2.74, "B2GP-PLYP-D3(BJ)": 2.97, "CCSD(T)": 2.99}, {"member": "e⁻ + SiCl3(OSiMe3) → SiCl3⁻ + OSiMe3 (X = OSiMe3, trimethylsiloxo)", "ωB97M-V": 2.89, "PBE0-D3(BJ)": 2.83, "r²SCAN-D4": 2.85, "B2GP-PLYP-D3(BJ)": 3.09, "CCSD(T)": 3.1}, {"member": "e⁻ + SiCl3(SH) → SiCl3⁻ + SH (X = SH, sulfanyl)", "ωB97M-V": 0.84, "PBE0-D3(BJ)": 0.92, "r²SCAN-D4": 0.93, "B2GP-PLYP-D3(BJ)": 0.9, "CCSD(T)": 0.91}, {"member": "e⁻ + SiCl3(StBu) → SiCl3⁻ + StBu (X = StBu, tert-butanethiolato)", "ωB97M-V": 0.77, "PBE0-D3(BJ)": 0.84, "r²SCAN-D4": 0.83, "B2GP-PLYP-D3(BJ)": 0.87, "CCSD(T)": 0.86}, {"member": "e⁻ + SiCl3(O2CH) → SiCl3⁻ + O2CH (X = O2CH, formato)", "ωB97M-V": 2.09, "PBE0-D3(BJ)": 1.93, "r²SCAN-D4": 1.87, "B2GP-PLYP-D3(BJ)": 2.3, "CCSD(T)": 2.29}, {"member": "e⁻ + SiCl3(OAc) → SiCl3⁻ + OAc (X = OAc, acetato)", "ωB97M-V": 2.06, "PBE0-D3(BJ)": 1.86, "r²SCAN-D4": 1.78, "B2GP-PLYP-D3(BJ)": 2.1, "CCSD(T)": 2.18}, {"member": "e⁻ + SiCl3(acac) → SiCl3⁻ + acac (X = acac, acetylacetonato)", "ωB97M-V": 1.2, "PBE0-D3(BJ)": 1.19, "r²SCAN-D4": 1.24, "B2GP-PLYP-D3(BJ)": 1.37}, {"member": "e⁻ + SiCl3(hfac) → SiCl3⁻ + hfac (X = hfac, hexafluoroacetylacetonato)", "ωB97M-V": 1.27, "PBE0-D3(BJ)": 1.2, "r²SCAN-D4": 1.22, "B2GP-PLYP-D3(BJ)": 1.52}, {"member": "e⁻ + SiCl3(Me-amd) → SiCl3⁻ + Me-amd (X = Me-amd, N,N'-dimethylacetamidinato)", "ωB97M-V": 1.38, "PBE0-D3(BJ)": 1.4, "r²SCAN-D4": 1.29, "B2GP-PLYP-D3(BJ)": 1.6}, {"member": "e⁻ + SiCl3(iPr-amd) → SiCl3⁻ + iPr-amd (X = iPr-amd, N,N'-diisopropylacetamidinato)", "ωB97M-V": 1.34, "PBE0-D3(BJ)": 1.34, "r²SCAN-D4": 1.2, "B2GP-PLYP-D3(BJ)": 1.55}, {"member": "e⁻ + SiCl3(dmae) → SiCl3⁻ + dmae (X = dmae, 2-dimethylaminoethoxo)", "ωB97M-V": 2.1, "PBE0-D3(BJ)": 1.91, "r²SCAN-D4": 1.82, "B2GP-PLYP-D3(BJ)": 2.3}, {"member": "e⁻ + SiCl3(dmp) → SiCl3⁻ + dmp (X = dmp, 3-dimethylaminopropyl)", "ωB97M-V": 1.01, "PBE0-D3(BJ)": 0.98, "r²SCAN-D4": 0.88, "B2GP-PLYP-D3(BJ)": 1.06}], "agreement": {"margin": 0.05, "all methods": {"on_each_member's_sign": {"agree": 51, "disagree": 0, "too_close_to_tell": 1}, "on_each_pair's_order": {"agree": 1166, "disagree": 35, "too_close_to_tell": 125}}, "PBE0-D3(BJ) against ωB97M-V": {"on_each_member's_sign": {"agree": 51, "disagree": 0, "too_close_to_tell": 1}, "on_each_pair's_order": {"agree": 1219, "disagree": 4, "too_close_to_tell": 103}, "mean_difference": -0.0171, "mean_absolute_difference_as_percent_of_the_mean_size": 4.5, "mean_absolute_difference_in_changes_between_members_as_percent_of_their_mean_size": 10.2}, "r²SCAN-D4 against ωB97M-V": {"on_each_member's_sign": {"agree": 51, "disagree": 0, "too_close_to_tell": 1}, "on_each_pair's_order": {"agree": 1192, "disagree": 25, "too_close_to_tell": 109}, "mean_difference": -0.0533, "mean_absolute_difference_as_percent_of_the_mean_size": 7.7, "mean_absolute_difference_in_changes_between_members_as_percent_of_their_mean_size": 14.0}, "B2GP-PLYP-D3(BJ) against ωB97M-V": {"on_each_member's_sign": {"agree": 51, "disagree": 0, "too_close_to_tell": 1}, "on_each_pair's_order": {"agree": 1231, "disagree": 5, "too_close_to_tell": 90}, "mean_difference": 0.128, "mean_absolute_difference_as_percent_of_the_mean_size": 9.8, "mean_absolute_difference_in_changes_between_members_as_percent_of_their_mean_size": 9.5}, "CCSD(T) against ωB97M-V": {"on_each_member's_sign": {"agree": 40, "disagree": 0, "too_close_to_tell": 1}, "on_each_pair's_order": {"agree": 767, "disagree": 0, "too_close_to_tell": 53}, "mean_difference": 0.123, "mean_absolute_difference_as_percent_of_the_mean_size": 9.4, "mean_absolute_difference_in_changes_between_members_as_percent_of_their_mean_size": 5.9}}}]}